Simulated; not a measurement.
{"material": "amorphous Sn₅₂Ga₄₀Zn₈ oxide", "family": "amorphous oxide semiconductors", "design": {"base": "Sn", "second": "Ga", "second_percent": 40, "third": "Zn", "third_percent": 8, "fourth": null, "fourth_percent": 0}, "nominal_atomic_percent": {"Ga": 14.71, "O": 63.24, "Sn": 19.12, "Zn": 2.94}, "method": "One cell of this glass, which learned potentials quenched from the melt and DFT then relaxed. One cell's values scatter about the glass's. Springs kept the hot anions from pairing. So fast a quench leaves more disorder than a real glass has, and the composition may really crystallise or unmix. VASP then calculated the cells in r²SCAN+rVV10 at one k-point, without spin. A cell counts as relaxed if no force is over 0.15 eV/Å. A learned potential proposes how the ions follow a strain or a field, and directions in which it slides are pinned. That can leave one cell's modulus a fifth too high. The moduli are Voigt's averages, an upper bound. Neighbours are counted within 1.32 times the cation's usual distance to its three nearest anions, and their means are over the cations. The mean bond length averages each kind of bond's median. The formation energy is from the elements' crystals and molecules, whose runs had their own cutoff and k-meshes, with no correction. The electrons' responses are plain r²SCAN's. ε∞ is from our DFT code, by perturbation theory on a 3×3×3 mesh, with the cells as VASP had relaxed them. The ions' part of κ is VASP's, with Born charges from a finite field at one k-point. The spectrum is VASP's, of independent electrons on a 3×3×3 mesh, with the empty bands raised by HSE06's shift. Tauc's line is fitted where α is 30,000 to 200,000 per cm, and no gap is given where it ends well below the cells' lowest transitions. The index is at 633 nm, from our DFT code's ε∞, with that spectrum's dispersion.", "check_against_measurements": {"summary": "Against measurements on dense films and bulk glasses of oxides and oxynitrides, this method's mean error, and its root-mean-square error in a change, were: density 1% low and 5% (45 cases); Young's modulus 18% low and 21% (29 cases); index 1% high and 3% (34 cases); dielectric constant κ 3% low and 37% (76 cases); Tauc gap 13% low and 23% (31 cases, and 1 with no value). Over amorphous materials of all sorts, they were 1% high and 2% for 50 bond lengths, and 1% high and 13% for 53 coordination numbers. No formation energy or thermal conductivity was compared. Those cases had ε∞ from VASP's finite field at one k-point, so the index and κ with our DFT code's ε∞ haven't been compared with measurements.", "properties": {"density": {"bar": "met", "least_change_taken_as_resolved": "12%"}, "Young's modulus": {"bar": "missed, with an error in a change of 21% (23% among films), against a bar of 11% and 64% for predicting no change", "least_change_taken_as_resolved": "26%"}, "refractive index": {"bar": "missed, with an error in a change of 4.1% among films, against a bar of 3.5% and 19% for predicting no change", "least_change_taken_as_resolved": "7%"}, "dielectric constant κ": {"bar": "missed, with an error in a change of 37% (45% among films), against a bar of 15% and 90% for predicting no change", "least_change_taken_as_resolved": "57%"}, "mean bond length": {"bar": "missed, with an error in a change of 2.7% among films, against a bar of 2% and 22% for predicting no change", "least_change_taken_as_resolved": "4%"}, "mean coordination number": {"bar": "missed, with an error in a change of 13% (15% among films), against a bar of 10% and 69% for predicting no change", "least_change_taken_as_resolved": "17%"}}}, "atoms_in_the_cell": {"Ga": 14, "O": 62, "Sn": 19, "Zn": 3}, "density_g_per_cm3": 6.095, "youngs_modulus_gpa": 133.727, "mean_coordination": 5.278, "mean_bond_length_angstrom": 2.002, "formation_energy_ev_per_atom": -1.813, "static_dielectric_constant": 14.318, "refractive_index": 2.075, "bulk_modulus_gpa": 119.348, "shear_modulus_gpa": 50.914, "electronic_dielectric_constant": 4.112, "hse06_gap_between_levels_at_gamma_ev": 2.485, "failures": [], "structure_from_the_learned_potential": {"cubic_cell_side_angstrom": 10.669, "positions_angstrom": {"Ga": [[3.773, 3.779, 1.553], [5.174, 1.424, 0.107], [2.867, 1.654, 8.766], [6.784, 6.309, 0.742], [8.885, 4.044, 10.605], [4.844, 5.601, 3.522], [9.868, 6.685, 9.977], [10.198, 9.828, 10.642], [5.218, 5.209, 6.38], [1.038, 7.456, 3.545], [1.774, 9.459, 8.764], [7.549, 3.377, 7.552], [0.331, 0.914, 4.133], [10.591, 8.44, 5.887]], "O": [[5.006, 7.5, 3.84], [7.134, 0.191, 8.616], [9.701, 8.364, 9.343], [3.702, 1.011, 1.054], [1.412, 9.871, 10.514], [5.825, 4.095, 7.751], [6.191, 5.199, 2.135], [2.132, 8.15, 2.185], [3.729, 8.674, 5.932], [9.715, 0.109, 8.949], [6.466, 6.677, 6.529], [7.53, 7.904, 4.508], [3.22, 8.285, 8.782], [6.35, 4.911, 4.76], [3.088, 3.421, 8.307], [10.658, 3.815, 0.409], [9.634, 0.919, 0.733], [7.098, 1.849, 6.615], [6.98, 10.105, 2.733], [1.192, 0.407, 2.315], [5.346, 6.201, 10.19], [1.868, 0.412, 7.876], [8.947, 9.465, 6.459], [4.502, 3.509, 3.285], [0.769, 5.9, 2.581], [7.077, 8.109, 9.598], [4.89, 3.331, 0.126], [0.909, 4.233, 5.022], [8.101, 3.188, 1.492], [8.789, 5.132, 3.712], [5.708, 9.057, 7.585], [8.478, 5.818, 0.274], [6.865, 0.97, 0.534], [4.416, 8.9, 0.637], [3.88, 10.016, 3.277], [3.755, 5.154, 5.161], [4.086, 1.01, 6.274], [0.33, 3.086, 7.774], [8.593, 4.361, 6.416], [9.719, 6.677, 6.344], [3.653, 5.657, 2.055], [9.671, 8.716, 1.309], [1.681, 2.187, 10.15], [6.964, 7.795, 1.759], [8.039, 3.091, 9.284], [10.065, 8.068, 4.045], [1.557, 5.548, 7.669], [1.485, 7.196, 5.281], [2.724, 4.903, 10.457], [10.312, 2.402, 3.02], [0.958, 6.911, 10.334], [6.387, 10.293, 5.467], [9.994, 5.133, 8.943], [9.963, 1.371, 5.737], [2.108, 1.627, 4.654], [4.591, 0.993, 9.037], [7.42, 2.016, 3.817], [1.021, 8.448, 7.449], [1.072, 9.955, 4.971], [9.193, 0.002, 3.601], [4.209, 6.149, 7.737], [2.101, 3.35, 2.283]], "Sn": [[8.242, 9.244, 8.346], [5.766, 8.352, 5.616], [2.69, 10.023, 1.5], [0.731, 2.107, 1.301], [3.006, 10.469, 5.139], [2.692, 3.5, 4.338], [5.409, 8.904, 2.401], [8.171, 0.614, 5.336], [4.431, 4.619, 9.223], [5.654, 0.484, 7.313], [2.049, 6.366, 1.129], [2.567, 7.171, 6.981], [5.118, 8.093, 9.332], [7.278, 3.917, 3.192], [8.543, 8.706, 2.894], [8.073, 6.121, 5.341], [10.589, 4.82, 6.756], [8.134, 1.161, 2.113], [1.191, 4.106, 9.312]], "Zn": [[8.274, 1.253, 9.77], [10.54, 4.345, 3.336], [0.036, 1.165, 7.536]]}}, "structure_relaxed_by_dft": {"cubic_cell_side_angstrom": 10.639, "positions_angstrom": {"Ga": [[3.772, 3.747, 1.546], [5.165, 1.412, 0.101], [2.859, 1.636, 8.692], [6.763, 6.301, 0.736], [8.862, 4.035, 10.581], [4.828, 5.586, 3.513], [9.846, 6.669, 9.95], [10.173, 9.804, 10.61], [5.209, 5.192, 6.367], [1.045, 7.438, 3.533], [1.748, 9.428, 8.743], [7.536, 3.373, 7.529], [0.32, 0.905, 4.11], [10.553, 8.422, 5.867]], "O": [[4.975, 7.48, 3.842], [7.12, 0.187, 8.596], [9.682, 8.341, 9.301], [3.695, 1.041, 1.083], [1.42, 9.865, 10.496], [5.809, 4.073, 7.74], [6.176, 5.179, 2.128], [2.141, 8.132, 2.168], [3.707, 8.649, 5.93], [9.709, 0.114, 8.908], [6.463, 6.662, 6.532], [7.498, 7.89, 4.503], [3.204, 8.264, 8.775], [6.336, 4.895, 4.758], [3.091, 3.409, 8.253], [0.002, 3.805, 0.408], [9.615, 0.917, 0.729], [7.078, 1.844, 6.598], [6.954, 10.092, 2.746], [1.186, 0.405, 2.315], [5.315, 6.187, 10.168], [1.864, 0.386, 7.794], [8.912, 9.452, 6.429], [4.492, 3.486, 3.292], [0.762, 5.884, 2.55], [7.061, 8.086, 9.594], [4.902, 3.321, 0.113], [0.901, 4.223, 5.003], [8.07, 3.179, 1.491], [8.765, 5.145, 3.685], [5.683, 9.028, 7.571], [8.463, 5.809, 0.291], [6.855, 0.945, 0.533], [4.414, 8.901, 0.638], [3.864, 10.002, 3.293], [3.732, 5.144, 5.159], [4.067, 1.023, 6.276], [0.331, 3.067, 7.733], [8.573, 4.346, 6.377], [9.678, 6.674, 6.354], [3.653, 5.638, 2.035], [9.626, 8.672, 1.29], [1.68, 2.16, 10.099], [6.937, 7.777, 1.774], [8.019, 3.078, 9.261], [10.021, 8.016, 4.028], [1.556, 5.527, 7.656], [1.483, 7.149, 5.269], [2.714, 4.871, 10.42], [10.262, 2.391, 2.995], [0.978, 6.916, 10.28], [6.354, 10.266, 5.456], [9.958, 5.111, 8.911], [9.924, 1.381, 5.704], [2.092, 1.618, 4.657], [4.573, 0.958, 9.012], [7.393, 2.013, 3.815], [1.007, 8.41, 7.429], [1.056, 9.904, 4.947], [9.17, 10.632, 3.581], [4.201, 6.142, 7.723], [2.092, 3.335, 2.286]], "Sn": [[8.215, 9.208, 8.317], [5.742, 8.326, 5.609], [2.693, 10.008, 1.504], [0.738, 2.097, 1.286], [2.98, 10.44, 5.155], [2.681, 3.486, 4.336], [5.389, 8.895, 2.414], [8.136, 0.616, 5.31], [4.416, 4.604, 9.194], [5.645, 0.485, 7.293], [2.052, 6.347, 1.112], [2.557, 7.145, 6.968], [5.102, 8.074, 9.315], [7.263, 3.91, 3.193], [8.514, 8.68, 2.885], [8.056, 6.116, 5.324], [10.559, 4.813, 6.732], [8.116, 1.162, 2.107], [1.188, 4.08, 9.273]], "Zn": [[8.274, 1.249, 9.738], [10.507, 4.331, 3.307], [0.032, 1.154, 7.487]]}}, "run_times": ["r²SCAN response to a field in our DFT code, 4 runs (98 to 103 atoms): 26 to 42 s each on one H100."]}